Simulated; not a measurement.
{"formula": "Na2P2S6", "space_group": "P2_1/m", "property": "Bader charges", "method": {"name": "r²SCAN, with Bader's analysis of the density", "program": "our DFT code", "known_error": "In our tests on over 100 crystals, our DFT code's and VASP's mean charges of an element differed by 0.01 e in the median, and by about 0.3 e at most, in perchlorates, where our DFT code's match a calculation with all the electrons."}, "notes": ["Sites are numbered by element in the order of the structure's list, and are given only where an element's atoms differ by 0.05 e or more.", "A Bader charge is not an oxidation state: in a salt it's usually smaller, and in an alloy it also counts how the atoms share the space.", "Our own script averages the atoms' charges, and gives any maximum of the density on a bond between two like atoms of a non-metal or metalloid to those atoms.", "The remaining notes are on the crystal's structure and ground state.", "The gap in r²SCAN is typically 20 to 30% too narrow, by our tests."], "structure": {"cell": {"a": 6.742, "b": 7.89, "c": 9.062, "beta": 91.44}, "sites": [["Na", "4f", 0.1949, 0.0155, 0.3011], ["P", "2e", 0.7155, 0.25, 0.3754], ["P", "2e", 0.8344, 0.25, 0.0688], ["S", "2e", 0.1277, 0.25, 0.0571], ["S", "2e", 0.4578, 0.25, 0.4754], ["S", "2e", 0.6695, 0.25, 0.8871], ["S", "2e", 0.9554, 0.25, 0.5095], ["S", "4f", 0.2639, 0.5529, 0.7836]], "relaxed_in": "r²SCAN", "starting_structure": "a calculated one from the Materials Project"}, "values": {"mean_charges_e": {"Na": 0.88, "P": 1.69, "S": -0.86}, "charges_of_unlike_sites_e": {"S1": -0.94, "S2": -0.99, "S3": -0.99, "S4": -1.01, "S5": -0.61}, "mean_basin_volumes_Å3": {"Na": 10.2, "P": 10.3, "S": 33.3}}, "ground_state": {"method": "r²SCAN", "program": "our DFT code", "energy_above_hull_meV_per_atom": 0, "magnetic_order": "none"}, "run_times": {"this_property": ["Our DFT code, r²SCAN single point with Bader charges (20 atoms, 80 k-points): 13 s on 16 vCPUs (AMD EPYC)."]}}